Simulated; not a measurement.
{"formula": "Sr2TaNb4O9", "space_group": "P4/mmm", "property": "relaxed structure and formation energy", "method": {"name": "r²SCAN", "program": "dft", "known_error": "On oxides and halides in our tests, it missed measured formation enthalpies by 0.07 eV per atom and volumes by 1% on average. Its competing phases and elements may have used one too. Put on one zero, their energies agreed within 0.13 meV per atom in nine of ten, but about one magnetic run in fifty ended in another state."}, "notes": ["A learned potential took the relaxation's first steps, and DFT finished it. No distortion of lower symmetry was looked for, except any that an order of spins or orbitals brings, so the crystal may be unstable against one.", "The values with spin–orbit coupling rest on a further run, with no atom moved. All the others leave it out.", "The hull is built from a list of measured and predicted phases of these elements, in the same method. Most of those were relaxed by a learned potential and then loosely by DFT, which in a few left the potential's cell as it was.", "In our tests the cohesive energies of 22 transition metals missed by 0.4 eV per atom on average, and a compound carries its elements' errors in proportion.", "The states at the Fermi level are averaged over about 0.1 eV.", "A label such as Nb1 counts that element's sites, in the structure's order.", "The formation energy is relative to fcc Sr (ferromagnetic in r²SCAN, unlike the real metal; the moments lower that metal by about 8 meV per Sr atom), bcc Ta, bcc Nb and O₂ molecules.", "Our list of phases has no other structure of this formula, so none was compared."], "structure": {"cell": {"a": 4.147, "c": 12.057}, "sites": [["Sr", "2g", 0, 0, 0.1751], ["Ta", "1c", 0.5, 0.5, 0], ["Nb", "2e", 0, 0.5, 0.5], ["Nb", "2h", 0.5, 0.5, 0.3362], ["O", "1b", 0, 0, 0.5], ["O", "2f", 0, 0.5, 0], ["O", "2h", 0.5, 0.5, 0.1603], ["O", "4i", 0, 0.5, 0.3225]], "relaxed_in": "r²SCAN", "before_relaxation": {"source": "a calculated one, made by putting other elements into a structure from the Materials Project or the Crystallography Open Database and relaxing it with the learned potential PET-OMat", "space_group": "P4/mmm", "cell": {"a": 4.191, "c": 12.175}, "sites": [["Sr", "2g", 0, 0, 0.1756], ["Ta", "1c", 0.5, 0.5, 0], ["Nb", "2e", 0, 0.5, 0.5], ["Nb", "2h", 0.5, 0.5, 0.3368], ["O", "1b", 0, 0, 0.5], ["O", "2f", 0, 0.5, 0], ["O", "2h", 0.5, 0.5, 0.1597], ["O", "4i", 0, 0.5, 0.322]]}}, "values": {"formation_energy_eV_per_atom": -2.818, "energy_above_hull_meV_per_atom": 8, "cohesive_energy_eV_per_atom": 6.75, "band_gap_eV": 0.0, "states_at_fermi_level_per_eV_per_atom": 0.14, "unenhanced_sommerfeld_coefficient_mJ_per_K2_per_mol_of_atoms": 0.33, "density_g_per_cm3": 6.98, "volume_Å3_per_atom": 12.96, "magnetic_order": "none", "formation_energy_with_spin_orbit_eV_per_atom": -2.818, "band_gap_with_spin_orbit_eV": 0.0, "states_at_fermi_level_with_spin_orbit_per_eV_per_atom": 0.14, "dimensions_of_bonding": 3, "is_polar": false, "nearest_neighbours_Å": {"Ta–O": 1.93, "Nb–O": 2.07, "Sr–O": 2.73}, "neighbours": {"Sr": "12 O (4 at 2.73, 4 at 2.94 and 4 at 2.96 Å) [SrO₁₂ cuboctahedron]", "Ta": "6 O (2 at 1.93 and 4 at 2.07 Å) [TaO₆ octahedron]", "Nb1": "4 O (2 at 2.07 and 2 at 2.14 Å) and 8 Nb (4 at 2.86 and 4 at 2.93 Å)", "Nb2": "5 O (4 at 2.08 and 1 at 2.12 Å) and 4 Nb at 2.86 Å [NbO₅ square pyramid]", "O1": "4 Nb at 2.07 Å", "O2": "2 Ta at 2.07 Å (180° apart) and 4 Sr at 2.96 Å", "O3": "1 Ta at 1.93 Å, 1 Nb at 2.12 Å (Ta–O–Nb 180°) and 4 Sr at 2.94 Å", "O4": "3 Nb (2 at 2.08 and 1 at 2.14 Å) and 2 Sr at 2.73 Å"}, "shortest_distances_of_other_pairs_Å": {"Sr–Nb": 3.52, "Sr–Ta": 3.61}, "lowest_mixture_of_other_formulas": [{"formula": "Sr2Ta2O7", "space_group": "Cmcm", "share_of_atoms": 0.344, "formation_energy_eV_per_atom": -3.331, "structure_is_from": "the Materials Project"}, {"formula": "SrNb7O9", "space_group": "P4/mmm", "share_of_atoms": 0.319, "formation_energy_eV_per_atom": -2.498, "structure_is_by_analogy": true}, {"formula": "SrNb2O4", "space_group": "Pbcm", "share_of_atoms": 0.306, "formation_energy_eV_per_atom": -2.891, "structure_is_from": "the Materials Project"}, {"formula": "Nb", "share_of_atoms": 0.031}], "energy_above_that_mixture_meV_per_atom": 8}, "notes_on_the_results": {"notes": ["Through its 12 O, Sr shares faces with 5 Sr, 4 Ta and 4 Nb, and corners with 8 Sr and 4 Nb. Through its 6 O, Ta shares faces with 8 Sr, and corners with 4 Ta (Ta–O–Ta 180°) and 2 Nb. Through its 4 O, Nb1 shares corners with 4 Sr and 10 Nb (Nb–O–Nb 85 to 180°). Through its 5 O, Nb2 shares faces with 4 Sr, and corners with 1 Ta and 8 Nb (Nb–O–Nb 85 to 171°).", "No lower state came from starting with parallel or opposed spins."]}, "run_times": {"relaxation_and_ground_state": ["The learned potential PET-MAD, first guess at the structure, which DFT may not use (16 atoms): 31 s on 4 vCPUs (Intel Xeon).", "r²SCAN single point, 14 runs (16 atoms): from 8 s (100 k-points, light settings) to 40 s (100 k-points, spin-polarised, light settings) on 4 vCPUs (AMD EPYC), summing to 4.5 min.", "r²SCAN single point, 5 runs (32 atoms, spin-polarised, light settings): from 16 s (75 k-points) to 31 s (64 k-points) on 16 vCPUs (AMD EPYC), summing to 1.8 min.", "r²SCAN relaxation (16 atoms, 243 k-points, 6 steps): 11 s on 16 vCPUs (AMD EPYC).", "r²SCAN single point with band energies (16 atoms, 256 k-points, bands at 121 k-points): 17 s on 16 vCPUs (AMD EPYC).", "r²SCAN single point with density of states (16 atoms, 147 k-points, 1,176-point k-mesh for the density of states): 13 s on 16 vCPUs (AMD EPYC).", "r²SCAN+SOC single point with density of states (16 atoms, 147 k-points, 1,176-point k-mesh for the density of states): 40 s on 16 vCPUs (AMD EPYC).", "Together these used 71 vCPU-minutes."]}}